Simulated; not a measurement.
{"formula": "CaSiO3", "space_group": "C2/c", "property": "point defect", "of": {"defect": "C on O's site", "site": ["O", "8f", 0.1116, 0.3061, 0.7477]}, "method": {"name": "HSE06 supercell at one k-point, with the atoms held where r²SCAN left them after a search in PBEsol, and corrected for its size", "program": "VASP 6.6.1, with our DFT code for the band gap and the permittivities, and pydefect 0.10.1 for the correction", "known_error": "Only two deep acceptors' levels were checked, which were 0.06 and 0.13 eV deeper than measured."}, "notes": ["The remaining notes are on the crystal's structure and ground state.", "A real form can lie above another if it is made at high pressure or temperature. DFT can also misrank two forms, as r²SCAN puts rutile above anatase, and hcp Co above bcc.", "The gap in r²SCAN is typically 20 to 30% too narrow, by our tests."], "caution": "Some of these results are doubtful; see the notes after them.", "values": {"host_band_gap_eV": 6.54, "stable_charges": [4, 2, 1, 0, -1, -2], "further_charges_may_be_stable": true, "transition_levels": [{"charges": "+4/+2", "above_valence_band_eV": 0.79, "below_conduction_band_eV": 5.75}, {"charges": "+2/+1", "above_valence_band_eV": 1.88, "below_conduction_band_eV": 4.66}, {"charges": "+1/0", "above_valence_band_eV": 3.03, "below_conduction_band_eV": 3.51}, {"charges": "0/-1", "above_valence_band_eV": 4.12, "below_conduction_band_eV": 2.42}, {"charges": "-1/-2", "above_valence_band_eV": 4.59, "below_conduction_band_eV": 1.95}]}, "structure": {"cell": {"a": 11.806, "b": 6.846, "c": 10.513, "beta": 111.26}, "sites": [["Ca", "4c", 0.25, 0.25, 0], ["Ca", "8f", 0.0869, 0.2407, 0.499], ["Si", "4e", 0, 0.8407, 0.25], ["Si", "8f", 0.1281, 0.4528, 0.2447], ["O", "4e", 0, 0.3581, 0.25], ["O", "8f", 0.0499, 0.0558, 0.8948], ["O", "8f", 0.1116, 0.3061, 0.7477], ["O", "8f", 0.1277, 0.4043, 0.096], ["O", "8f", 0.2293, 0.3989, 0.3876]], "relaxed_in": "r²SCAN", "starting_structure": "a measured one from the Crystallography Open Database"}, "ground_state": {"method": "r²SCAN", "program": "our DFT code", "energy_above_hull_meV_per_atom": 17, "magnetic_order": "none"}, "notes_on_the_results": {"notes": ["Charges from +4 to −2 were calculated, in a supercell of 90 atoms whose images lie 10.5 Å apart. There, at one mean-value k-point, away from Γ, VASP relaxed 24 defect structures with PBEsol, and then, with r²SCAN, the best at each charge that the defect held. A relaxation stops, often at its first step in the second functional, once it is predicted to gain under 4 meV more in the first or 8 meV in the second, and that gain is counted. One that runs out of steps may have up to 50 meV left. The size correction (after Kumagai and Oba) uses a static permittivity of 7.6 to 10.4 by axis. Of three sites it is on the one that is lowest at a charge of −2, by 1.62 and 1.69 eV in PBEsol. Its other charges were started only there, and on another site its levels may differ. Of the five sites that O has, only three were calculated.", "VASP then ran HSE06 on seven of the defect's structures and on the perfect cell, with the atoms held. Those are the states that were stable in r²SCAN or might become so, and the hybrid hasn't tested any other charge. The valence-band top is the perfect cell's highest level, moved by r²SCAN's step from its k-point to the true top, and the gap of 6.5 eV is HSE06's by our DFT code.", "As the Fermi level rises through the gap, the defect's charge goes from +4 to +2, then +1, then 0, then −1, then −2. (+4/+2) lies 0.79 eV above the valence-band top and 5.75 eV below the conduction-band bottom. It takes more than one electron at once, but there the charge +3 lies 0.02 eV higher, so near that a negative U isn't shown. (+2/+1) lies 1.88 eV above the valence-band top and 4.66 eV below the conduction-band bottom. (+1/0) lies 3.03 eV above the valence-band top and 3.51 eV below the conduction-band bottom. (0/−1) lies 4.12 eV above the valence-band top and 2.42 eV below the conduction-band bottom. (−1/−2) lies 4.59 eV above the valence-band top and 1.95 eV below the conduction-band bottom.", "Counting from the valence-band top, the study from r²SCAN's energies, in the same gap, has (+4/+3) at 0.51 eV; (+3/+2) at 0.84 eV; (+2/+1) at 1.66 eV; (+1/0) at 3.10 eV; (0/−1) at 3.83 eV; (−1/−2) at 4.65 eV.", "At a charge of −2, it has 2 Si at 1.73 Å and 2 Ca at 2.40 to 2.43 Å, where O had 2 Si at 1.66 Å and 2 Ca at 2.56 to 2.59 Å. At a charge of −1, with one unpaired electron and 66% of the atoms' spin on one C, it has 2 Si at 1.78 Å and 2 Ca at 2.44 to 2.60 Å, where O had 2 Si at 1.66 Å and 2 Ca at 2.56 to 2.59 Å, and lies 0.3 Å off the site. At a charge of 0, it has 1 O at 1.55 Å and 2 Si at 1.83 Å, where O had 2 Si at 1.66 Å, and lies 0.5 Å off the site, and one O atom has moved 1.2 Å towards the defect's site. At a charge of +1, with one unpaired electron and 63% of the atoms' spin on one C, it has 1 O at 1.45 Å, where O had 2 Si at 1.66 Å (of which 2 Si are now 1.88 Å away), and lies 0.5 Å off the site, and one O atom has moved 1.3 Å towards the defect's site. At a charge of +2, it has 2 O at 1.44 to 1.55 Å and 1 Si at 1.83 Å, where O had 2 Si at 1.66 Å (of which 1 Si is now 1.91 Å away), and lies 0.6 Å off the site, and 2 O atoms have moved 1.1 to 1.2 Å towards the defect's site.", "No charge more positive than +4 was calculated, though it may reach one, so a level may be missing. Only the nearest neighbours are listed, so longer bonds may be left out.", "In the study in r²SCAN, the last hole at a charge of +4 is bound hardly more deeply, if at all, than one that traps itself in the perfect crystal, which gains 1.05 eV with its self-interaction avoided. So it may belong or pass to the host, and that charge may not be stable. HSE06 often makes so wide a gap too narrow, by a few tenths of an eV or, in the widest, by over 2 eV, so levels may lie further from one edge or both than is given, and one just inside the true gap may be missed.", "The remaining notes are on the crystal's structure and ground state.", "The crystal lies 17 meV per atom above another structure of this formula, a measured one (COD 9005777) in space group P-1."]}, "run_times": {"this_property": ["Our DFT code, r²SCAN single point (30 atoms, 24 k-points): 11 s on 4 vCPUs (AMD EPYC).", "Our DFT code, HSE06 single point with band energies (30 atoms, 15 k-points, bands at 1 k-point): 64 s on 16 vCPUs (AMD EPYC).", "Our DFT code, r²SCAN single point with band energies (30 atoms, 63 k-points, bands at 4 k-points): 11 s on 16 vCPUs (AMD EPYC).", "Our DFT code, r²SCAN DFPT Γ-point phonons, permittivity and Born charges with their ground state (30 atoms, 24 k-points, further k-points of its own for the field's response): 6 s on one H100 GPU.", "pydefect, finite-size charge corrections, 33 runs: 2 to 4 s each on 4 vCPUs (AMD EPYC), summing to 83 s.", "Its runs, timed or not, include those on the perfect crystal, and the semilocal search for the defect's structures."]}}